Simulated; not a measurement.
{"formula": "Li2CaAt4", "space_group": "C2/m", "property": "electric field gradients and quadrupole couplings", "method": {"name": "r²SCAN+rVV10", "program": "dft", "known_error": "In our tests on 74 crystals, 83 quadrupole couplings of various elements lay typically 10% from the measured ones, and within 25% four times in five, though small ones can be far off."}, "notes": ["The gradients are for atoms at rest. Vzz is the tensor's principal value of largest size. A coupling is the size of eQVzz/h, for the isotope's tabulated quadrupole moment Q (Stone, IAEA, INDC(NDS)-0833, 2021). A site's number counts its element's sites in the structure's order.", "Spin–orbit coupling is left out, which can move the gradients at and beside At. In our tests it moved some heavy elements' by next to nothing, and Bi's in Bi₂Se₃ by over half.", "We haven't compared a gradient at At1 and At2 with measurement, so the known error doesn't cover it.", "The remaining notes are on the crystal's structure and ground state.", "Nearly all the compounds of At from which the hull is built are copies of like elements' compounds, so a missing competing phase is likelier than usual.", "Spin–orbit coupling, left out unless a result names it, is strong in At. In our r²SCAN tests it raised four astatides' formation energies by 0.2 eV per At atom, lowered KAtF₄'s by as much, and narrowed the astatides' gaps by up to 0.9 eV.", "The gap in r²SCAN+rVV10 is typically 20 to 30% too narrow, by our tests.", "With spin–orbit coupling a gap in r²SCAN+rVV10 is usually too narrow, so it needn't be nearer the real one than the gap without."], "caution": "The crystal's structure or ground state is in some doubt; see the notes after the results.", "values": {"sites": {"Li": {"Vzz_1e21_V_per_m2": 0.035, "asymmetry": 0.59, "Vzz_axis": "at 57° to its shortest bond (to At)", "isotope": "7Li", "quadrupole_coupling_size_MHz": 0.034, "highest_NQR_line_MHz": 0.018}, "Ca": {"Vzz_1e21_V_per_m2": -0.53, "asymmetry": 0.17, "isotope": "43Ca", "quadrupole_coupling_size_MHz": 0.523, "highest_NQR_line_MHz": 0.112}, "At1": {"Vzz_1e21_V_per_m2": 17.2, "asymmetry": 0.06}, "At2": {"Vzz_1e21_V_per_m2": -23.4, "asymmetry": 0.11}}}, "structure": {"cell": {"a": 16.214, "b": 4.505, "c": 7.605, "beta": 115.75}, "sites": [["Li", "4i", 0.2667, 0, 0.3158], ["Ca", "2a", 0, 0, 0], ["At", "4i", 0.1236, 0, 0.4601], ["At", "4i", 0.3651, 0, 0.0315]], "relaxed_in": "r²SCAN+rVV10", "starting_structure": "a guess, made by putting other elements into another crystal's structure, with its cell estimated from like compounds, by learned potentials and a fit to DFT's volumes"}, "ground_state": {"method": "r²SCAN+rVV10", "program": "dft", "energy_above_hull_meV_per_atom": 26, "magnetic_order": "none"}, "notes_on_the_results": {"notes": ["The remaining notes are on the crystal's structure and ground state.", "The crystal's relaxation moved far from the starting structure.", "The crystal's relaxation began from a learned potential's guess, far from the starting structure, from which it couldn't be completed."]}, "run_times": {"this_property": ["r²SCAN+rVV10 single point with electric field gradients (7 atoms, 160 k-points): 42 s on 4 vCPUs (Intel Xeon)."]}}